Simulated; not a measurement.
{"formula": "TaNb2W2Mo4", "space_group": "C2/m", "property": "optical response and colour of a metal", "method": {"name": "r²SCAN", "program": "dft", "known_error": "In our tests on 21 metals, its reflectance near 633 nm missed the measured one by 4 percentage points in the median, but by 19 to 28 in copper, TiN and AuAl₂, and in an earlier test by 38 in VN."}, "notes": ["The spectrum is that of independent particles, without local fields or spin–orbit coupling. The free electrons' damping isn't calculated, but taken as 0.1 eV. The transitions between bands are smeared by 0.1 eV, and their lifetimes, which would smooth peaks and dips, are left out.", "A reflectance is a flat surface's at normal incidence, and the colour is that of its mirror reflection in daylight. They and ε are means over polarisations. The film is free-standing and has that mean ε, and the sunlight is AM1.5G. The sphere is far smaller than the wavelength, and a value for a range is a mean over photon energy.", "The lowest plasmon is taken as the first energy at which ε₁ rises through zero with an ε₂ under 2, or under 5 if that zero is sharp. The strongest peak of energy loss can lie far higher. Over 8 eV ε₁ often grazes zero, so the plasmon can be many eV wide, and another zero could have counted. Its energy hasn't been tested against measurement."], "structure": {"cell": {"a": 13.646, "b": 3.195, "c": 7.13, "beta": 108.58}, "sites": [["Ta", "2a", 0, 0, 0], ["Nb", "4i", 0.3323, 0, 0.9986], ["W", "4i", 0.1096, 0, 0.6611], ["Mo", "4i", 0.2229, 0, 0.3397], ["Mo", "4i", 0.4435, 0, 0.6609]], "relaxed_in": "r²SCAN", "starting_structure": "a calculated one from the Alexandria database"}, "values": {"unscreened_plasma_energy_of_free_electrons_eV": 7.09, "least_unscreened_plasma_energy_over_polarisations_eV": 6.85, "polarisation_of_plasmon_and_onset": "none, as they are those of the mean ε", "lowest_plasmon_eV": 14.78, "interband_onset_eV": null, "reflectance_percent": {"450 nm": 58, "550 nm": 57, "633 nm": 60, "650 nm": 61}, "permittivity_at_633_nm": {"ε1": -3.8, "ε2": 26}, "interband_ε2": {"0.5 eV": 54, "0.75 eV": 41, "1 eV": 33, "1.25 eV": 34, "1.5 eV": 31, "2 eV": 25, "3 eV": 21, "5 eV": 22}, "plasmonic_quality_−ε1/ε2_at_633_nm": 0.15, "colour_CIELAB": {"L*": 81, "a*": 2, "b*": 0, "C*": 2}, "sunlight_absorbed_by_an_opaque_piece_percent": 34, "daylight_through_a_10_nm_film_percent": 17, "width_of_hyperbolic_range_eV": 0.0, "absorption_of_a_small_sphere_in_water_um2_per_um3": {"400 to 700 nm": 11, "700 to 1350 nm": 3.9}, "mean_interband_ε2_from_800_to_2500_nm": 38}, "ground_state": {"method": "r²SCAN", "program": "dft", "energy_above_hull_meV_per_atom": 62, "magnetic_order": "none"}, "notes_on_the_results": {"notes": ["The free electrons' plasma energy is 7.09 eV (7.4 along b, 7.0 at 32° from c and 6.8 at 14° from a). The mean ε₁ first rises through zero at 2.31 eV, but with an ε₂ of 24 that is too damped to count as a plasmon. The lowest zero that is sharp, or has little loss, is the plasmon at 14.78 eV.", "The mean ε₂ of the transitions between bands is already over 1 at 0.3 eV, the lowest energy that is looked at, so no onset is given. A clear window, in which it stays under 1 just above the plasmon, is looked for only where the plasmon lies under 5 eV.", "The absorption of a small sphere of it in water has no strong, clear peak between 0.5 and 5 eV, but rises to 24 μm² per μm³ by 5 eV. The sphere's plasmon needs ε₁ near −3.5 and a small ε₂.", "From 3.62 eV to 4.08 eV, ε₁ is negative for one polarisation and positive for another, and that is the widest of several such stretches. But to count as hyperbolic it has to be larger in size than ε₂ in both, and no such range is 0.05 eV wide. Within that stretch it comes nearest at 3.80 eV, where ε is −0.96 + 19i along b and 3.6 + 18i perpendicular to the ab plane."]}, "run_times": {"this_property": ["r²SCAN single point with independent-particle optics (9 atoms, 450 k-points, 153 bands, k·p interpolation between the k-points): 4.0 min on 4 vCPUs (AMD EPYC)."]}}